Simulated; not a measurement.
{"formula": "C12H36Br8N6O2Pd3", "space_group": "P-1", "property": "spin–orbit splittings at the band edges", "method": {"name": "r²SCAN with spin–orbit coupling", "program": "dft", "known_error": "In our tests on 11 semiconductors with no atom heavier than tellurium, r²SCAN's split-off energies were typically 5% under the measured ones (in Carrier and Wei, arXiv:cond-mat/0403409), while its gaps are usually too narrow, and its spin splittings have had only one test against measurement (Sakano et al., arXiv:1205.3005)."}, "notes": ["The bands, and so the gap, were made self-consistent with spin–orbit coupling, with no atom moved.", "The crystal has an inversion, which with time reversal keeps every level twofold, so no band's spins are split.", "Coordinates of k are in the reciprocal axes of the conventional cell."], "caution": "The crystal's structure or ground state is in some doubt; see the notes after the results.", "values": {"r²SCAN_gap_without_the_coupling_eV": 1.84, "r²SCAN_gap_with_the_coupling_eV": 1.77, "valence_top_at": "zone-boundary point k = (0, 0.5, 0)", "conduction_bottom_at": "zone-boundary point k = (0, 0, 0.5)", "valence_spin_splitting_meV": 0, "valence_spin_splitting_coefficient_α_eV_Å": 0, "conduction_spin_splitting_meV": 0, "conduction_spin_splitting_coefficient_α_eV_Å": 0}, "structure": {"cell": {"a": 8.783, "b": 8.847, "c": 11.446, "alpha": 69.16, "beta": 75.57, "gamma": 60.2}, "sites": [["N", "2i", 0.123, 0.526, 0.6963], ["N", "2i", 0.3107, 0.9231, 0.6643], ["N", "2i", 0.4703, 0.3231, 0.8119], ["H", "2i", 0.0435, 0.7076, 0.4158], ["H", "2i", 0.0652, 0.334, 0.1797], ["H", "2i", 0.0355, 0.8724, 0.6495], ["H", "2i", 0.0391, 0.8757, 0.8018], ["H", "2i", 0.0591, 0.4469, 0.7246], ["H", "2i", 0.0767, 0.619, 0.6128], ["H", "2i", 0.116, 0.8306, 0.4204], ["H", "2i", 0.1173, 0.5713, 0.9809], ["H", "2i", 0.1644, 0.3748, 0.9424], ["H", "2i", 0.2163, 1.0216, 0.6032], ["H", "2i", 0.2932, 0.9714, 0.739], ["H", "2i", 0.356, 0.6879, 0.6302], ["H", "2i", 0.3446, 0.704, 0.8944], ["H", "2i", 0.4255, 0.393, 0.9761], ["H", "2i", 0.4053, 0.6872, 0.2144], ["H", "2i", 0.4332, 0.9027, 0.6188], ["H", "2i", 0.4641, 0.4071, 0.1982], ["H", "2i", 0.4894, 0.1984, 0.8707], ["Pd", "1a", 0, 0, 0], ["Pd", "2i", 0.3769, 0.3382, 0.6586], ["C", "2i", 0.0759, 0.6231, 0.7921], ["C", "2i", 0.1024, 0.793, 0.7353], ["C", "2i", 0.1766, 0.5009, 0.9076], ["C", "2i", 0.2958, 0.7489, 0.7084], ["C", "2i", 0.3704, 0.4577, 0.8849], ["C", "2i", 0.3957, 0.6283, 0.8242], ["O", "2i", 0.0171, 0.8013, 0.4535], ["Br", "2i", 0.1257, 0.7151, 0.1649], ["Br", "2i", 0.2831, 0.0133, 0.9466], ["Br", "2i", 0.2797, 0.349, 0.4709], ["Br", "2i", 0.3395, 0.9242, 0.3645]], "relaxed_in": "r²SCAN+rVV10", "starting_structure": "a measured one from the Crystallography Open Database"}, "ground_state": {"method": "r²SCAN+rVV10", "program": "dft", "energy_above_hull_meV_per_atom": 95, "magnetic_order": "none"}, "notes_on_the_results": {"notes": ["Without the coupling, neither edge is a threefold level that lies clear of the other bands, so no split-off energy is given.", "The remaining notes are on the crystal's structure and ground state.", "In our tests on crystals of molecules, so narrow a gap in r²SCAN+rVV10 was typically 25 to 40% narrower than HSE06's."]}, "run_times": {"this_property": ["r²SCAN single point, 2 runs (67 atoms): 10 s (18 k-points) and 32 s (75 k-points) on 16 vCPUs.", "r²SCAN single point with band energies, 3 runs (67 atoms, 18 k-points): from 17 s (bands at 15 k-points) to 51 s (bands at 96 k-points) on 16 vCPUs (AMD EPYC), summing to 92 s.", "r²SCAN+SOC single point with band energies (67 atoms, 18 k-points, with a search for the band edges over many further k-points): 35 s on 16 vCPUs (AMD EPYC).", "Together these used 45 vCPU-minutes."]}}